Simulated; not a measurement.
{"formula": "BaCaAg4", "space_group": "P6/mmm", "property": "electron–phonon coupling and superconductivity", "method": {"name": "Harmonic phonons and their coupling to the electrons by linear response in r²SCAN, without spin–orbit coupling, and then the isotropic Eliashberg equations, with an assumed μ* of 0.13, the conventional value (arXiv:cond-mat/9604124), which we take at the phonons' root mean square energy", "program": "dft", "known_error": "In our tests on 39 superconductors it gave 0.3 to 5.5 times the measured transition temperature, and typically 1.3 times, on 20 its λ was typically 1.5 times the value inferred from experiment, and a few metals that hardly superconduct, or don't, got transitions of up to 12 K."}, "notes": ["The mesh of phonons stands for a supercell 14 Å wide. The electrons' smearing of 0.4 eV, with which the phonons were calculated, can hide a weak charge-density wave. For the sums over the Fermi surface, the phonons and their coupling were interpolated onto a much denser mesh.", "With an eighth of the points on the mesh for the Fermi surface, λ comes out within 1%. The full mesh's density of states is within 3% of the converged one. The phonons' own mesh wasn't refined. At q = (0.5, 0, 0) and q = (0.5, 0, 0.5) in the reciprocal axes of the cell that is given, where a distortion would double the primitive cell, the phonons are merely interpolated, so an instability there could be missed.", "A transition temperature of zero means that none was found down to 0.1 K."], "values": {"electron_phonon_coupling_lambda": 0.22, "lambda_by_the_element_that_moves": {"Ba": 0.04, "Ca": 0.02, "Ag": 0.15}, "three_lowest_branches_share_of_lambda_percent": 40, "most_strongly_coupled_share_of_the_zone_that_gives_half_of_lambda_percent": 44, "superconducting_temperature_K": 0.0, "superconducting_temperature_at_other_mu_star_K": {"0.10": 0, "0.16": 0}, "superconducting_temperature_anisotropic_K": 0.0, "sommerfeld_coefficient_with_phonon_enhancement_mJ_per_K2_per_mol_of_formula_units": 5.3, "states_of_both_spins_at_fermi_level_per_eV_per_atom": 0.31, "plasma_energy_eV": 4.3, "root_mean_square_fermi_speed_1e6_m_per_s": 0.77, "coupling_weighted_logarithmic_mean_phonon_energy_meV": 7.1, "coupling_weighted_root_mean_square_phonon_energy_meV": 9.7, "lambda_times_mean_square_phonon_energy_meV2": 21, "phonon_energy_below_which_half_of_lambda_lies_meV": 6.7, "highest_phonon_energy_meV": 22}, "structure": {"cell": {"a": 4.808, "c": 7.921}, "sites": [["Ba", "1a", 0, 0, 0], ["Ca", "1b", 0, 0, 0.5], ["Ag", "4h", "1/3", "2/3", 0.3006]], "relaxed_in": "r²SCAN", "starting_structure": "a calculated one from the Alexandria database"}, "ground_state": {"method": "r²SCAN", "program": "dft", "energy_above_hull_meV_per_atom": 0, "magnetic_order": "none"}, "run_times": {"this_property": ["r²SCAN single point, 2 runs (6 atoms): 5 s (75 k-points) and 9 s (700 k-points) on 4 vCPUs (AMD EPYC).", "r²SCAN relaxation (6 atoms, 320 k-points, 5 steps): 12 s on 4 vCPUs (Intel Xeon).", "r²SCAN relaxation (6 atoms, 700 k-points, 4 steps): 23 s on 16 vCPUs (Intel Xeon).", "r²SCAN DFPT electron–phonon coupling with its ground state, Boltzmann resistivity and Eliashberg equations (6 atoms, 144 k-points, 18-point q-mesh, 3,888-point fine k- and q-mesh): 8.8 min on 16 vCPUs (Intel Xeon).", "Together these used 2.5 vCPU-hours."]}}